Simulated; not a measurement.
{"formula": "Ce3PdS6", "space_group": "Cmc2_1", "property": "relaxed structure and formation energy", "method": {"name": "r²SCAN", "program": "dft", "known_error": "On compounds other than oxides and halides in our tests, it missed measured formation enthalpies by 0.06 eV per atom and volumes by 1.6% on average. Its competing phases and elements may have used any of our builds. Put on one zero, their energies agreed within 0.13 meV per atom in nine of ten, but about one magnetic run in fifty ended in another state."}, "notes": ["A learned potential took the relaxation's first steps, and DFT finished it. No distortion of lower symmetry was looked for, except any that an order of spins or orbitals brings, so the crystal may be unstable against one.", "The hull is built from a list of measured and predicted phases of these elements, in the same method. Most of those were relaxed by a learned potential and then loosely by DFT, which in a few left the potential's cell as it was.", "In our tests the cohesive energies of 22 transition metals missed by 0.4 eV per atom on average, and a compound carries its elements' errors in proportion.", "A label such as Ce1 counts that element's sites, in the structure's order.", "Our list of phases has no other structure of this formula, so none was compared.", "r²SCAN leaves the 4f electron of trivalent Ce at the Fermi level, which can make an insulator a metal. A partly filled 4f shell has several states in r²SCAN, and a calculation can end in one that is up to 0.1 eV per atom above the lowest."], "caution": "Some of these results are doubtful; see the notes after them.", "structure": {"cell": {"a": 10.826, "b": 13.305, "c": 6.431}, "sites": [["Ce", "4a", 0, 0.1113, 0], ["Ce", "8b", 0.1773, 0.3947, 0.0875], ["Pd", "4a", 0, 0.3064, 0.6579], ["S", "4a", 0, 0.2766, 0.2766], ["S", "4a", 0, 0.4719, 0.7982], ["S", "8b", 0.1615, 0.027, 0.2929], ["S", "8b", 0.176, 0.2303, 0.8226]], "relaxed_in": "r²SCAN", "before_relaxation": {"source": "a calculated one from the Alexandria database", "space_group": "Cmc2_1", "cell": {"a": 10.82, "b": 13.342, "c": 6.427}, "sites": [["Ce", "4a", 0, 0.1118, 0], ["Ce", "8b", 0.1769, 0.395, 0.085], ["Pd", "4a", 0, 0.3068, 0.659], ["S", "4a", 0, 0.277, 0.2765], ["S", "4a", 0, 0.4733, 0.7963], ["S", "8b", 0.1613, 0.0257, 0.292], ["S", "8b", 0.1771, 0.2305, 0.8227]]}}, "values": {"formation_energy_eV_per_atom": -1.825, "energy_above_hull_meV_per_atom": 120, "cohesive_energy_eV_per_atom": 5.2, "band_gap_eV": 0.28, "gap_is_direct": false, "least_direct_gap_eV": 0.32, "density_g_per_cm3": 5.16, "volume_Å3_per_atom": 23.16, "magnetic_order": "none", "dimensions_of_bonding": 3, "is_polar": true, "nearest_neighbours_Å": {"Pd–S": 2.38, "Ce–S": 2.73}, "neighbours": {"Ce1": "7 S at 2.73 to 2.87 Å and 1 Pd at 3.40 Å", "Ce2": "7 S at 2.75 to 2.94 Å", "Pd": "4 S (1 at 2.38, 2 at 2.40 and 1 at 2.48 Å) and 1 Ce at 3.40 Å [PdS₄ tetrahedron, angles 103 to 121°]", "S1 and S4": "1 Pd at 2.40 to 2.48 Å and 3 Ce at 2.73 to 2.83 Å", "S2": "1 Pd at 2.38 Å and 4 Ce (2 at 2.86 and 2 at 2.94 Å)", "S3": "4 Ce at 2.78 to 2.87 Å"}, "shortest_distances_of_other_pairs_Å": {"Ce–Ce": 3.84}, "lowest_mixture_of_other_formulas": [{"formula": "Ce3S5", "space_group": "Pnma", "share_of_atoms": 0.8, "formation_energy_eV_per_atom": -2.314, "structure_is_by_analogy": true}, {"formula": "PdS", "space_group": "P4_2/m", "share_of_atoms": 0.2, "formation_energy_eV_per_atom": -0.467, "structure_is_from": "the Materials Project"}], "energy_above_that_mixture_meV_per_atom": 120}, "notes_on_the_results": {"notes": ["With a gap as narrow as this crystal's, r²SCAN can put the wrong valley lowest, as it does in Ge.", "Through its 7 S, Ce1 shares edges with 8 Ce and 1 Pd, and corners with 2 Ce and 1 Pd. Through its 7 S, Ce2 shares a face with 1 Ce, edges with 5 Ce and 1 Pd, and corners with 5 Ce and 3 Pd. Through its 4 S, Pd shares edges with 3 Ce, and corners with 7 Ce.", "The formation energy is relative to fcc Ce, fcc Pd (ferromagnetic in r²SCAN, unlike the real metal; the moments lower that metal by about 10 meV per Pd atom) and orthorhombic S₈.", "No lower state came from starting with parallel or opposed spins.", "The band gap is indirect, from the zone-boundary point k = (0, 1, 0) to a point near k = (0, 0.2, 0.4). The least direct gap lies at the zone-boundary point k = (0, 1, 0). Here k is in the reciprocal axes of the conventional cell.", "In r²SCAN, a gap as narrow as this crystal's is often half the real one, or less.", "Its Ce comes out tetravalent, with no moment, which is doubtful in a compound without N, O, F or Cl: in our tests Ce was trivalent in all 30 such compounds that had a gap and a measured structure, though most of their formulas ask for that. So the real crystal, if it exists, may have moments on Ce, and then a narrower gap or none, whatever the method's usual error."]}, "run_times": {"relaxation_and_ground_state": ["The learned potential PET-MAD, first guess at the structure, which DFT may not use (20 atoms): 17 s on 4 vCPUs (AMD EPYC).", "r²SCAN single point, 4 runs (20 atoms): from 30 s (48 k-points, light settings) to 74 s (90 k-points) on 4 vCPUs (Intel Xeon), summing to 3.5 min.", "r²SCAN single point, 11 runs: from 19 s (20 atoms, 48 k-points, spin-polarised, light settings) to 82 s (40 atoms, 32 k-points, spin-polarised, light settings) on 16 vCPUs, summing to 6.6 min.", "r²SCAN relaxation (20 atoms, 48 k-points, 5 steps): 27 s on 16 vCPUs (Intel Xeon).", "r²SCAN single point with band energies, 2 runs (20 atoms, 54 k-points): 34 s (bands at 26 k-points) and 52 s (bands at 77 k-points) on 16 vCPUs (Intel Xeon).", "r²SCAN single point with band energies (20 atoms, 54 k-points, bands at 7 k-points): 52 s on 4 vCPUs (Intel Xeon).", "Together these used 2.6 vCPU-hours."]}}